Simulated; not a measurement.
{"formula": "GaAl3N4", "space_group": "Pm", "property": "point defect", "of": {"defect": "Mg on Ga's site"}, "method": {"name": "DD-RSH-CAM supercell at one k-point, with the atoms held where r²SCAN left them after a search in PBEsol, and corrected for its size", "program": "VASP 6.6.1, with our DFT code for the band gap and the permittivities, and pydefect 0.10.1 for the correction", "known_error": "Four deep acceptors' levels were 0.4 to 1.2 eV deeper than measured."}, "notes": ["Charges from +1 to −1 were calculated, in a supercell of 64 atoms whose images lie 9.7 Å apart. There, at one mean-value k-point, away from Γ, VASP relaxed seven defect structures with PBEsol, and then, with r²SCAN, the best at each charge that the defect held. A relaxation stops, often at its first step in the second functional, once it is predicted to gain under 4 meV more in the first or 8 meV in the second, and that gain is counted. One that runs out of steps may have up to 50 meV left. The size correction (after Kumagai and Oba) uses a static permittivity of 8.1 to 9.4 by axis.", "VASP then ran DD-RSH-CAM on four of the defect's structures and on the perfect cell, with the atoms held. Those are the states that were stable in r²SCAN or might become so, and the hybrid hasn't tested any other charge. The valence-band top is the perfect cell's highest level, moved by r²SCAN's step from its k-point to the true top, and the gap of 5.7 eV is DD-RSH-CAM's by our DFT code. DD-RSH-CAM's share of exact exchange falls from 100% at short range to 22% at long range, which is the inverse of the crystal's electronic permittivity, and is half way between at 0.3 Å.", "Only the nearest neighbours are listed, so longer bonds may be left out.", "The remaining notes are on the crystal's structure and ground state.", "The gap in r²SCAN is typically 20 to 30% too narrow, by our tests."], "caution": "Some of these results are doubtful; see the notes after them.", "values": {"host_band_gap_eV": 5.7, "stable_charges": [0, -1], "further_charges_may_be_stable": true, "transition_levels": [{"charges": "0/-1", "above_valence_band_eV": 1.22, "below_conduction_band_eV": 4.47}]}, "structure": {"cell": {"a": 5.038, "b": 3.125, "c": 5.411, "beta": 90.04}, "sites": [["Ga", "1a", 0, 0, 0], ["Al", "1a", 0.4985, 0, 0.3346], ["Al", "1b", 0.4988, 0.5, 0.8313], ["Al", "1b", 0.9992, 0.5, 0.4989], ["N", "1a", 0.3888, 0, 0.9999], ["N", "1a", 0.8761, 0, 0.3403], ["N", "1b", 0.3768, 0.5, 0.4991], ["N", "1b", 0.8741, 0.5, 0.8255]], "relaxed_in": "r²SCAN", "starting_structure": "a calculated one from the Materials Project"}, "ground_state": {"method": "r²SCAN", "program": "our DFT code", "energy_above_hull_meV_per_atom": 4, "magnetic_order": "none"}, "notes_on_the_results": {"notes": ["As the Fermi level rises through the gap, the defect's charge goes from 0 to −1. (0/−1) lies 1.22 eV above the valence-band top and 4.47 eV below the conduction-band bottom. No positive state was found to be stable in the gap (but no starting structure put a second hole into the first one's distortion).", "Counting from the valence-band top, the study from r²SCAN's energies, in HSE06's gap of 4.9 eV, has (0/−1) at 0.99 eV. That puts (0/−1) 3.94 eV below HSE06's conduction-band bottom. That study's energy at a charge of 0 isn't plain r²SCAN's, whose self-interaction tends to spread a carrier. The trapped hole's energy is taken from its orbital, as calculated in the same structure without that carrier.", "At a charge of −1, it has 4 N at 2.01 to 2.05 Å, where Ga had 4 N at 1.93 to 1.96 Å. At a charge of 0, with one unpaired electron and 58% of the atoms' spin on one N, it has 4 N at 2.00 to 2.11 Å, where Ga had 4 N at 1.93 to 1.96 Å.", "With self-interaction taken out, the study in r²SCAN traps a hole 0.99 eV from the valence-band top, at a charge of 0. Methods can differ by half an eV or more on such a carrier, even on one structure.", "Another form of this crystal is 3 meV per atom lower, so this one may be unstable to a distortion that this supercell can't hold."]}, "run_times": {"this_property": ["Our DFT code, r²SCAN DFPT permittivity and Born charges with their ground state (8 atoms, 108 k-points, further k-points of its own for the field's response): 5 s on 16 vCPUs (AMD EPYC).", "Our DFT code, RPA@r²SCAN dielectric matrix at one q-point with its ground state (8 atoms, 8 k-points, 765 empty bands, 150 eV screening cutoff): 8 s on 4 vCPUs (AMD EPYC).", "Our DFT code, DD-RSH-CAM single point (8 atoms, 72 k-points): 9 s on 16 vCPUs (AMD EPYC 9R45).", "Our DFT code, DD-RSH-CAM's screened stand-in single point with band energies (8 atoms, 72 k-points, bands at 2 k-points): 20 s on 16 vCPUs (AMD EPYC).", "Our DFT code, r²SCAN single point (8 atoms, 108 k-points): 5 s on 4 vCPUs (AMD EPYC 9R45).", "Our DFT code, HSE06 single point with band energies (8 atoms, 72 k-points, bands at 2 k-points): 32 s on 16 vCPUs (Intel Xeon).", "Our DFT code, r²SCAN single point with band energies (8 atoms, 216 k-points, bands at 4 k-points): 9 s on 4 vCPUs (Intel Xeon Platinum 8375C).", "Our DFT code, r²SCAN DFPT Γ-point phonons, permittivity and Born charges with their ground state (8 atoms, 108 k-points, further k-points of its own for the field's response): 11 s on 16 vCPUs (Intel Xeon).", "pydefect, finite-size charge corrections, 11 runs: 2 s each on 4 vCPUs, summing to 22 s.", "Its runs, timed or not, include those on the perfect crystal, and the semilocal search for the defect's structures."]}}